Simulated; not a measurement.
{"step": "SiF3* → SiF2* + F*", "face": "CsCl-type RuSi(110)", "about": "Part of a network of reactions for the thermal atomic layer deposition of RuSi on itself. The slab was cut from the crystal at rev-vdW-DF2's lattice (a = 2.931 Å), and is 6.3 Å thick, with its lowest 50% of atoms held and Ru and Si outermost. In rev-vdW-DF2 it had the lowest surface energy of 8 endings of 5 low-index faces that aren't polar, each in its smallest cell, at chemical potentials midway between those of the film's equilibria with its two neighbouring solids. In rev-vdW-DF2's tests of this slab with Cl, CO and an adatom, a finer k-mesh than the energies' moved an energy of adsorption by up to 0.03 eV (1.5%), a wider cell (where the site was the same) by 0.02 eV (1.1%), and more held layers by 0.04 eV (2.2%), where the percentages are of those energies' mean size. The film is taken to be this form of the crystal, though it may grow in another, or be amorphous.", "method": "Plane-wave PAW DFT in our DFT code. rev-vdW-DF2 made the structures and vibrations, from starts that learned potentials proposed, and r²SCAN+rVV10, optB88-vdW and RPBE are single points on those structures. optB88-vdW is close kin to rev-vdW-DF2, so their agreement shows little, and RPBE has no dispersion, so it binds large fragments too weakly. A star marks what is adsorbed. Each fragment is alone in its cell on a clean face, where a film that grows is crowded and rough. Energies are electronic, with no zero-point energy unless they say so. The slab is Ru32Si32, with its lowest 32 atoms held, in a cell of 0.97 nm² by 22.5 Å, with a dipole correction. Its k-mesh is 2×2 shifted for structures and 3×3 for energies, which are extrapolated from a Gaussian smearing of 0.2 eV. Each energy had a search for lower electronic states. rev-vdW-DF2's also tested for a magnet, and the other methods have spin only where it found one. Wavenumbers are with the slab held still, so by the reduced mass the stretch of a bond to one of its atoms is too low, by up to about half where that atom is much the lighter. Reactants and products are each at their lowest found, and apart, from runs that aren't among those timed here. Atoms count as bonded within 1.22 times the sum of their covalent radii plus 0.1 Å, and hollows of different stacking aren't told apart.", "search": "The learned potential PET-MAD began 18 scans and 40 guesses with the bonds half made, and refined the lowest, which it also tried at 24 other places. Another learned potential climbed from 32 copies of the lowest tops. DFT tried 3 of the lowest paths, and a lower one may exist. Moves between sites and conformers are taken to be faster than the step. One calculator jumped between all these structures, which is the likely cause of any warning on its trajectory's energy.", "known_errors": ["Against 15 barriers of small molecules on Ru, Rh, Ir and NiAl, derived from measurements (three are those of functionals that match molecular beams, one of them RPBE), the mean absolute error was 0.41 eV (46% of the mean size) in rev-vdW-DF2, 0.50 (55%) in r²SCAN+rVV10, 0.35 (39%) in optB88-vdW and 0.16 (18%) in RPBE. On average rev-vdW-DF2 put the 7 from the gas 0.56 eV (77%) too low, the 5 splittings on the surface 0.29 eV (31%) too low and the 3 recombinations 0.28 eV (22%) too high. In rev-vdW-DF2, 29 differences between them of over 0.2 eV (0.87 on average) were 58% off, and 86% had the right sign. So rev-vdW-DF2 missed our pass mark (0.2 eV and 25%, with differences under 50% off and 85% right in sign). RPBE met it. Trends between faces are barely tested. No measured case had a halogen, a precursor or a large ligand, or was on Mo or a silicide.", "A random 162 steps were searched again on PET-MAD alone, about three times as hard and from another seed. In rev-vdW-DF2 its top was over 0.1 eV lower (about 14% of a typical barrier) in 24, and that much higher in 11. Only 10 of the lower ones were converged saddles that lead to the products, and those were at most 0.5 eV lower.", "As a test of the program alone, VASP made r²SCAN+rVV10 single points on the same structures for 1099 steps of smaller fragments without spin. Its barriers differed from our DFT code's by a mean 0.004 eV (0.6% of their mean size), and by at most 0.03."], "outcome": "The top is a saddle that was converged on DFT's forces, with a negative curvature along its mode. DFT relaxations from its two sides gave the structures before and after it. Those could stop at 0.05 eV/Å, so either may be a shelf and no true minimum.", "top_above_the_reactants_eV": {"rev-vdW-DF2": 0.88, "r²SCAN+rVV10": 1.06, "optB88-vdW": 0.81, "RPBE": 0.9, "range": "0.25 eV, 27% of their mean size (0.25 eV without RPBE)"}, "reaction_energy_eV": {"rev-vdW-DF2": 0.6, "r²SCAN+rVV10": 0.76, "optB88-vdW": 0.55, "RPBE": 0.62, "range": "0.21 eV, 33% of their mean size (0.21 eV without RPBE)", "signs": "agree"}, "rates": {"about": "By transition-state theory, at kT/h over the highest in free energy of the top and the two sides, with no tunnelling, diffusion or count of equivalent paths. Where two fragments meet, a constant is per site, and is to be multiplied by both coverages. The adsorbate's atoms vibrate harmonically on a rigid slab, with imaginary modes and those under 50 cm⁻¹ raised to that, which understates the entropy of what is loosely bound.", "°C": [200, 300, 400], "forward": {"rev-vdW-DF2_zero_point_change_to_the_top_eV": -0.03, "rev-vdW-DF2_prefactor_over_the_top_at_300_°C_per_s": "3.5e+12", "log10_rate_constant_per_s": {"rev-vdW-DF2": [3.4, 5.0, 6.2], "r²SCAN+rVV10": [1.5, 3.5, 4.9], "optB88-vdW": [4.2, 5.7, 6.7], "RPBE": [3.2, 4.9, 6.0], "range": [2.7, 2.2, 1.8], "range_without_RPBE": [2.7, 2.2, 1.8]}}, "backward": {"rev-vdW-DF2_zero_point_change_to_the_top_eV": 0.0, "rev-vdW-DF2_prefactor_over_the_top_at_300_°C_per_s": "4.4e+12", "log10_rate_constant_per_s": {"rev-vdW-DF2": [9.6, 10.2, 10.5], "r²SCAN+rVV10": [9.5, 10.1, 10.4], "optB88-vdW": [9.9, 10.4, 10.7], "RPBE": [9.6, 10.2, 10.5], "range": [0.4, 0.3, 0.3], "range_without_RPBE": [0.4, 0.3, 0.3]}}}, "in_rev-vdW-DF2": {"apart": {"SiF3*": "Si to 1 Ru", "F*": "F to 1 Si", "SiF2*": "Si to 2 Ru and 2 Si"}, "along_the_path": {"before": {"eV_against_the_top_on_the_structures_mesh": -0.9, "parting_Si2–F3_Å": 1.61, "bonded": "Si to 1 Ru"}, "top": {"eV_against_the_top_on_the_structures_mesh": 0.0, "parting_Si2–F3_Å": 3.03, "bonded": "Si to 1 Ru; F to 1 Si"}, "after": {"eV_against_the_top_on_the_structures_mesh": -0.32, "parting_Si2–F3_Å": 3.68, "bonded": "Si to 2 Ru and 2 Si; F to 1 Si"}}, "at_the_top": {"bonds_to_the_slab_Å": {"Si2–Ru(s)": [2.24], "F3–Si(s)": [1.65]}, "own_bonds_Å": {"F1–Si2": 1.6, "Si2–F4": 1.6}, "bader_charge_e": -0.57, "bader_charges_e": {"F1": -0.85, "Si2": 2.01, "F3": -0.88, "F4": -0.85}, "work_function_eV": {"clean": 5.14, "with_it": 5.53}, "d_band_centre_of_the_bonded_atoms_when_clean_eV": -1.33, "largest_move_of_a_slab_atom_Å": 0.65, "wavenumbers_cm-1": "18i 34 51 118 142 167 210 235 384 570 855 878", "structure_Å": "F1 0.00 0.00 3.18; Si2 -1.22 0.12 2.15; F3 -1.98 3.05 2.30; F4 -2.47 -0.19 3.09; Ru(s) -1.20 0.68 -0.02; Si(s) -2.02 2.98 0.65"}}, "run_times": ["a search for a fragment's poses with the learned potential PET-MAD (68 atoms): 228 s on 16 vCPUs (AMD EPYC).", "a search for a step's saddles with the learned potential PET-MAD (68 atoms): 857 s on 16 vCPUs (AMD EPYC).", "rev-vdW-DF2 search for a saddle and its ends in our DFT code, with the learned potential PET-MAD choosing the steps, 2 runs (68 atoms): 236 to 454 s each on 16 vCPUs (AMD EPYC).", "rev-vdW-DF2 relaxation of a slab in our DFT code (64 atoms): 22 s on 16 vCPUs (AMD EPYC).", "rev-vdW-DF2 single point on a slab in our DFT code, with a search for lower electronic states, 3 runs (64 to 68 atoms): 13 to 228 s each on 16 vCPUs (AMD EPYC).", "r²SCAN+rVV10 single point on a slab in our DFT code, with a search for lower electronic states, 2 runs (64 to 68 atoms): 57 to 184 s each on 16 vCPUs (AMD EPYC, Intel Xeon).", "optB88-vdW single point on a slab in our DFT code, with a search for lower electronic states, 2 runs (64 to 68 atoms): 25 s each on 16 vCPUs (AMD EPYC).", "RPBE single point on a slab in our DFT code, with a search for lower electronic states, 2 runs (64 to 68 atoms): 15 to 61 s each on 16 vCPUs (AMD EPYC, Intel Xeon).", "searches for saddles and their ends with a learned potential, and not DFT (68 atoms): 22 s on one shared H100.", "rev-vdW-DF2 force constants of an adsorbate by finite differences in our DFT code (68 atoms): 441 s on 16 vCPUs (Intel Xeon)."]}